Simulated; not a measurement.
{"formula": "Ca2IrCu3Sn4", "space_group": "P-4m2", "property": "optical response and colour of a metal", "method": {"name": "r²SCAN", "program": "dft", "known_error": "In our tests on 21 metals, its reflectance near 633 nm missed the measured one by 4 percentage points in the median, but by 19 to 28 in copper, TiN and AuAl₂, and in an earlier test by 38 in VN."}, "notes": ["The spectrum is that of independent particles, without local fields or spin–orbit coupling. The free electrons' damping isn't calculated, but taken as 0.1 eV. The transitions between bands are smeared by 0.1 eV, and their lifetimes, which would smooth peaks and dips, are left out.", "A reflectance is a flat surface's at normal incidence, and the colour is that of its mirror reflection in daylight. They and ε are means over polarisations. The film is free-standing and has that mean ε, and the sunlight is AM1.5G. The sphere is far smaller than the wavelength, and a value for a range is a mean over photon energy. The dip is the lowest clear local minimum from 390 to 750 nm, and its place is only rough.", "r²SCAN puts the filled d bands of Cu too high, so any transitions from them begin too low, in a true metal by some tenths of an eV.", "The lowest plasmon is taken as the first energy at which ε₁ rises through zero with an ε₂ under 2, or under 5 if that zero is sharp. The strongest peak of energy loss can lie far higher. Over 8 eV ε₁ often grazes zero, so the plasmon can be many eV wide, and another zero could have counted. Its energy hasn't been tested against measurement."], "values": {"unscreened_plasma_energy_of_free_electrons_eV": 5.06, "least_unscreened_plasma_energy_over_polarisations_eV": 2.83, "polarisation_of_plasmon_and_onset": "across c", "lowest_plasmon_eV": 13.23, "interband_onset_eV": null, "reflectance_percent": {"450 nm": 45, "550 nm": 52, "633 nm": 64, "650 nm": 66}, "permittivity_at_633_nm": {"ε1": -8.4, "ε2": 10}, "dip_in_reflectance": {"wavelength_nm": 420, "reflectance_percent": 45}, "interband_ε2": {"0.5 eV": 45, "0.75 eV": 44, "1 eV": 38, "1.25 eV": 33, "1.5 eV": 21, "2 eV": 9.6, "3 eV": 10, "5 eV": 7.2}, "plasmonic_quality_−ε1/ε2_at_633_nm": 0.83, "colour_CIELAB": {"L*": 78, "a*": 8, "b*": 8, "C*": 11}, "sunlight_absorbed_by_an_opaque_piece_percent": 36, "daylight_through_a_10_nm_film_percent": 41, "width_of_hyperbolic_range_eV": 0.0, "absorption_of_a_small_sphere_in_water_um2_per_um3": {"400 to 700 nm": 23, "700 to 1350 nm": 4.4}, "mean_interband_ε2_from_800_to_2500_nm": 36}, "structure": {"cell": {"a": 4.438, "c": 10.749}, "sites": [["Ca", "2g", 0, 0.5, 0.2407], ["Ir", "1a", 0, 0, 0], ["Cu", "1b", 0.5, 0.5, 0], ["Cu", "2g", 0, 0.5, 0.6356], ["Sn", "1c", 0.5, 0.5, 0.5], ["Sn", "1d", 0, 0, 0.5], ["Sn", "2g", 0, 0.5, 0.8708]], "relaxed_in": "r²SCAN", "starting_structure": "a calculated one from the Alexandria database"}, "ground_state": {"method": "r²SCAN", "program": "dft", "energy_above_hull_meV_per_atom": 88, "magnetic_order": "none"}, "notes_on_the_results": {"notes": ["The free electrons' plasma energy is 5.06 eV (5.9 across c and 2.8 along c). The plasmon is given for light polarised across c, where the crystal conducts best. With the transitions between bands, the lowest plasmon lies at 13.23 eV, where that polarisation's ε₁ rises through zero and ε₂, with the free electrons' part, is 0.72.", "For light polarised across c, the ε₂ of the transitions between bands is already over 1 at 0.3 eV, the lowest energy that is looked at, so no onset is given. A clear window, in which it stays under 1 just above the plasmon, is looked for only where the plasmon lies under 5 eV.", "At 633 nm, by axis, ε is −11 + 9.9i across c and −4.2 + 11i along c. Depending on the polarisation, it reflects 69% across c and 53% along c, a contrast of 16 points.", "The absorption of a small sphere of it in water has no strong, clear peak between 0.5 and 5 eV, but rises to 73 μm² per μm³ by 5 eV. The sphere's plasmon needs ε₁ near −3.5 and a small ε₂.", "From 2.33 eV to 3.31 eV, ε₁ is negative for one polarisation and positive for another, and that is the widest of several such stretches. But to count as hyperbolic it has to be larger in size than ε₂ in both, and no such range is 0.05 eV wide. Within that stretch it comes nearest at 2.59 eV, where ε is −3.5 + 10i across c and 3.0 + 8.4i along c."]}, "run_times": {"this_property": ["r²SCAN single point with independent-particle optics (10 atoms, 294 k-points, 147-point k-mesh for the optics, 154 bands, k·p interpolation between the k-points): 2.7 min on 4 vCPUs (Intel Xeon)."]}}